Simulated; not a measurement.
{"formula": "Rb2CuF5", "space_group": "P4/mmm", "property": "effective masses", "method": {"name": "r²SCAN without spin–orbit coupling or phonons, as the bare bands' conductivity masses, averaged over each edge's carriers at 300 K", "program": "The DFT code and BoltzTraP2 26.3.1", "known_error": "We have no test on magnets or on bands as narrow as its holes', whose masses depend strongly on the functional, and whose real carriers often hop as small polarons."}, "notes": ["A carrier's mass is the harmonic mean over directions.", "The distance to the next band is the least at one k-point, among the states within 0.1 eV of the edge.", "The moments are held in their order, which a real crystal may have lost at 300 K. Another order, even of nearly the same energy, can halve or double a heavy mass.", "Values are capped at 50 mₑ. A heavier mass is only rough, and the interpolation's noise can make it far too light.", "The remaining notes are on the crystal's structure and ground state.", "r²SCAN can choose the wrong magnetic order, or give one to a crystal that really has none."], "caution": "Some of these results are doubtful; see the notes after them.", "structure": {"cell": {"a": 6.173, "c": 3.838}, "sites": [["Rb", "2e", 0, 0.5, 0.5], ["Cu", "1a", 0, 0, 0], ["F", "1b", 0, 0, 0.5], ["F", "4j", 0.215, 0.215, 0]], "relaxed_in": "r²SCAN", "starting_structure": "a calculated one, made by putting other elements into a structure from the Materials Project or the Crystallography Open Database and relaxing it with the learned potential PET-OMat"}, "values": {"electron_mass_mₑ": 3.0, "electron_masses_by_direction_mₑ": {"in the ab plane": "over 50", "along c": 1.0}, "electron_density_of_states_mass_mₑ": 12, "effective_density_of_conduction_states_at_300_K_per_cm3": 9.8e+20, "distance_to_the_next_conduction_band_of_its_spin_eV": 0.74, "hole_mass_mₑ": "over 50", "hole_masses_by_direction_mₑ": {"in the ab plane": "over 50", "along c": "over 50"}, "hole_density_of_states_mass_mₑ": 31, "effective_density_of_valence_states_at_300_K_per_cm3": 4.3e+21, "distance_to_the_next_valence_band_of_its_spin_eV": 0.67}, "ground_state": {"method": "r²SCAN", "program": "dft", "energy_above_hull_meV_per_atom": 0, "magnetic_order": "antiferromagnetic"}, "notes_on_the_results": {"notes": ["Electrons: 410 mₑ in the ab plane and 1.00 along c, with a harmonic mean of 2.98. Their density-of-states mass, with all bands and valleys, is 11.5 mₑ. At the edge's own wavevector, the next band of its spin lies 0.84 eV higher. Among the states within 0.1 eV of the edge, that vertical distance falls to about 0.74 eV.", "Holes: 110 mₑ in the ab plane and 800 along c, with a harmonic mean of 150. Their density-of-states mass, with all bands and valleys, is 30.9 mₑ. At the edge's own wavevector, the next band of its spin lies 0.76 eV lower. Among the states within 0.1 eV of the edge, that vertical distance falls to about 0.67 eV.", "The gap of these bands, 1.36 eV, is well under HSE06's, 3.59, but HSE06 can overstate the gaps of such compounds, so either may be the nearer.", "The magnetic cell is twice as large as the crystal's primitive cell. That folds the bands, so the next band can be the same one, brought from another wavevector.", "The remaining notes are on the crystal's structure and ground state.", "Without a U, the gap in r²SCAN of a compound with moments on an open d shell can be several times too narrow."]}, "run_times": {"this_property": ["r²SCAN single point with band energies, 5 runs (16 atoms, 5×5×5 k-mesh, spin-polarised): from 12 s (bands at 27 k-points) to 91 s (bands at 320 k-points) on 16 vCPUs, summing to 3.0 min.", "r²SCAN single point with band energies (16 atoms, 5×5×5 k-mesh, bands at 1 k-point, spin-polarised): 26 s on 4 vCPUs (Intel Xeon).", "BoltzTraP2, band interpolation and Boltzmann transport (16 atoms, 4 bands, 239 irreducible k-points): 4 s on 4 vCPUs (AMD EPYC).", "Together these used 51 vCPU-minutes."]}}